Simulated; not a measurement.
{"material": "amorphous Si₀.₇Nb₀.₃O₂.₁₅ on 4H-SiC", "family": "amorphous insulators on GaN and silicon carbide", "design": {"channel": "4H-SiC", "host": "Si", "guest": "Nb", "share": 0.3, "nitrogen": 0}, "what": "one cell of amorphous Si₀.₇Nb₀.₃O₂.₁₅", "formula": "Nb10O73Si24", "method": "Quenched from the melt with the learned potential PET-MAD, which also gave the vibrations, and relaxed with its cell in r²SCAN (our DFT code). The gap with vibrations is from one snapshot, so its difference from the gap at rest is noisy. A gap is at Γ. It passes over one filled level for every 20 anions, and up to as many empty ones that are spread over fewer than ten atoms. The optical permittivity is from r²SCAN in VASP.", "check_against_measurements": {"summary": "Barriers for holes were compared with 18 photoemission values from three groups, mostly of simple oxides on GaN. A change of insulator within one group's values was 0.63 eV off, against 1.03 eV for predicting no change, but among the metal oxides alone it was hardly better than predicting no change. Barriers for electrons failed the same check (1.6 eV off, no better than no change), and oxynitrides, the interface's own dipole and the other properties are unchecked.", "properties": {"barrier for holes": {"bar": "missed, with an error in a change of 0.63 eV, where 0.5 was allowed and predicting no change gives 1.03", "least_change_taken_as_resolved": "0.65 eV"}}, "failed": {"barrier for electrons": "an error in a change of 1.63 eV, against a bar of 0.50 and 1.60 for predicting no change"}}, "known_limit": "Against 12 measured cases on GaN and SiC, ten of this method's conduction edges were within about 0.8 eV, as often high as low. MgO's was about 3 eV too low, and that of an oxide of Al and Ti 1.5 eV too high. So a change in the barrier for electrons between insulators was no better than predicting none.", "caveats": ["By our own rule, a cell is partly crystallised if its cations' strongest Bragg peak is over half a perfect crystal's. Glassy ones have 0.15 to 0.4 of it, and some lie between.", "The hybrid's gaps of these glasses can miss those of real films by about 2 eV either way. Silica's is 9.9 eV against a measured 8.9 (Afanas'ev and Stesmans, 2000), and MgO's barriers on GaN are 2.3 eV for holes and 0.1 for electrons, against a measured 1.2 and 2.8 (Supardan and colleagues, 2019)."], "quench_ps": 13.8, "partly_crystallised": false, "density_g_cm3": 2.582, "optical_permittivity_zz": 2.543, "gap_ev": {"r2scan": 4.085, "hse06": 5.225, "dielectric_dependent_pbe0": 7.432, "dielectric_dependent_pbe0_with_vibrations": 6.926}, "cations": {"Nb": {"anions_around": 4.9, "median_bond_angstrom": 1.906}, "Si": {"anions_around": 4.0, "median_bond_angstrom": 1.621}}, "largest_force_left_ev_angstrom": 0.041, "structure_from_learned_potential": {"lattice_angstrom": [[12.154, 0.0, 0.0], [0.0, 12.154, 0.0], [0.0, 0.0, 12.154]], "sites_fractional": [["Si", 0.0068, 0.5548, 0.6659], ["Si", 0.2274, 0.9333, 0.7691], ["Nb", 0.8994, 0.0846, 0.2907], ["O", 0.254, 0.8331, 0.8581], ["O", 0.9082, 0.2104, 0.6222], ["Si", 0.3245, 0.7754, 0.1962], ["O", 0.3011, 0.4521, 0.3095], ["Si", 0.8471, 0.3152, 0.1423], ["O", 0.2914, 0.634, 0.4209], ["O", 0.7155, 0.3658, 0.6511], ["O", 0.2172, 0.8092, 0.5203], ["O", 0.9902, 0.6653, 0.7383], ["O", 0.9717, 0.2957, 0.1035], ["O", 0.5693, 0.353, 0.3004], ["O", 0.85, 0.2602, 0.8277], ["O", 0.4149, 0.8617, 0.1524], ["O", 0.0014, 0.1925, 0.3565], ["O", 0.8416, 0.4083, 0.4715], ["O", 0.9127, 0.5746, 0.3501], ["Si", 0.3608, 0.5695, 0.3304], ["O", 0.3146, 0.9226, 0.6734], ["Si", 0.7387, 0.638, 0.8654], ["O", 0.6304, 0.1962, 0.5343], ["O", 0.4843, 0.6854, 0.818], ["O", 0.5761, 0.997, 0.1102], ["O", 0.9122, 0.9699, 0.3908], ["Si", 0.982, 0.6569, 0.4294], ["Si", 0.4485, 0.6351, 0.6989], ["O", 0.7169, 0.7879, 0.5568], ["Nb", 0.6561, 0.0976, 0.1936], ["Nb", 0.3974, 0.5176, 0.0315], ["O", 0.2322, 0.7693, 0.0975], ["O", 0.5037, 0.4408, 0.1176], ["O", 0.7748, 0.003, 0.223], ["O", 0.4381, 0.8448, 0.5034], ["O", 0.4867, 0.5488, 0.3643], ["Nb", 0.0225, 0.2085, 0.5102], ["O", 0.3662, 0.2458, 0.8926], ["O", 0.7978, 0.1947, 0.1772], ["Si", 0.9442, 0.2046, 0.7515], ["Nb", 0.4079, 0.3588, 0.7778], ["O", 0.9078, 0.7623, 0.4606], ["O", 0.2621, 0.8153, 0.3047], ["O", 0.4387, 0.4479, 0.9081], ["Nb", 0.0998, 0.1972, 0.1184], ["Nb", 0.2818, 0.1334, 0.958], ["O", 0.9588, 0.076, 0.7881], ["Si", 0.3394, 0.8242, 0.582], ["O", 0.4196, 0.5036, 0.7116], ["O", 0.9032, 0.4689, 0.6768], ["Si", 0.2812, 0.3661, 0.2103], ["O", 0.6081, 0.3017, 0.8715], ["O", 0.2352, 0.1113, 0.1091], ["O", 0.1696, 0.2971, 0.2195], ["O", 0.9045, 0.9352, 0.6314], ["Si", 0.6853, 0.1161, 0.4441], ["Si", 0.8014, 0.4525, 0.5923], ["O", 0.7257, 0.5065, 0.8523], ["O", 0.3949, 0.0275, 0.9976], ["O", 0.699, 0.5168, 0.3529], ["O", 0.0592, 0.2737, 0.7606], ["O", 0.7503, 0.5732, 0.572], ["O", 0.0958, 0.0953, 0.5494], ["Si", 0.9559, 0.7302, 0.849], ["O", 0.1107, 0.4852, 0.7112], ["Si", 0.5276, 0.7258, 0.9355], ["Si", 0.9754, 0.9517, 0.7446], ["O", 0.0182, 0.5903, 0.5395], ["O", 0.0921, 0.7011, 0.3708], ["O", 0.6536, 0.6886, 0.9525], ["O", 0.574, 0.4083, 0.5023], ["O", 0.2688, 0.592, 0.9384], ["Si", 0.1369, 0.3557, 0.6888], ["O", 0.5554, 0.6451, 0.6196], ["Nb", 0.2074, 0.7251, 0.9546], ["Nb", 0.739, 0.3548, 0.8875], ["O", 0.1021, 0.9187, 0.7274], ["Si", 0.4704, 0.9356, 0.0549], ["O", 0.006, 0.0814, 0.1708], ["Si", 0.2138, 0.743, 0.407], ["O", 0.3863, 0.2836, 0.2008], ["O", 0.0569, 0.7216, 0.9361], ["O", 0.5049, 0.2955, 0.6748], ["O", 0.6007, 0.104, 0.3368], ["Si", 0.513, 0.3237, 0.1839], ["O", 0.2657, 0.3382, 0.721], ["O", 0.927, 0.8584, 0.8283], ["Si", 0.5822, 0.4589, 0.3795], ["O", 0.7246, 0.6965, 0.7474], ["O", 0.1388, 0.2147, 0.9692], ["O", 0.1126, 0.3301, 0.5594], ["O", 0.7144, 0.996, 0.4928], ["O", 0.7728, 0.3608, 0.0401], ["O", 0.3611, 0.6452, 0.2168], ["O", 0.5835, 0.2265, 0.1296], ["Nb", 0.8286, 0.8882, 0.5086], ["O", 0.5133, 0.8551, 0.9574], ["O", 0.8591, 0.6669, 0.9119], ["Si", 0.8256, 0.4741, 0.3532], ["O", 0.8438, 0.397, 0.2475], ["O", 0.3479, 0.7075, 0.6552], ["O", 0.4562, 0.6627, 0.0286], ["Si", 0.6061, 0.3139, 0.5891], ["O", 0.2783, 0.4411, 0.0985], ["O", 0.7975, 0.1648, 0.3935], ["Si", 0.6831, 0.6775, 0.6216], ["O", 0.2322, 0.0461, 0.8398]]}, "structure_after_r2scan": {"lattice_angstrom": [[12.392, -0.131, 0.104], [-0.131, 11.649, 0.096], [0.104, 0.096, 12.347]], "sites_fractional": [["Si", 0.0027, 0.5501, 0.6642], ["Si", 0.2185, 0.925, 0.7671], ["Nb", 0.8935, 0.0858, 0.284], ["O", 0.2383, 0.8112, 0.8464], ["O", 0.9163, 0.1958, 0.623], ["Si", 0.3214, 0.7794, 0.1872], ["O", 0.3177, 0.4485, 0.3113], ["Si", 0.8599, 0.3213, 0.1454], ["O", 0.2893, 0.6393, 0.4139], ["O", 0.7148, 0.3495, 0.6425], ["O", 0.2285, 0.8269, 0.5089], ["O", 0.9812, 0.6571, 0.7423], ["O", 0.987, 0.3037, 0.1192], ["O", 0.5603, 0.3641, 0.3107], ["O", 0.8655, 0.2657, 0.8244], ["O", 0.4095, 0.8718, 0.1432], ["O", 0.9682, 0.2113, 0.3579], ["O", 0.8388, 0.4044, 0.4681], ["O", 0.913, 0.5835, 0.3551], ["Si", 0.3672, 0.577, 0.3303], ["O", 0.3067, 0.9349, 0.6742], ["Si", 0.7294, 0.6307, 0.8624], ["O", 0.6065, 0.1967, 0.5225], ["O", 0.4791, 0.7106, 0.8099], ["O", 0.5802, 0.0054, 0.117], ["O", 0.9022, 0.9858, 0.4035], ["Si", 0.9829, 0.666, 0.4341], ["Si", 0.4471, 0.6516, 0.6955], ["O", 0.7149, 0.7873, 0.554], ["Nb", 0.6628, 0.0961, 0.2129], ["Nb", 0.4064, 0.5095, 0.0246], ["O", 0.2343, 0.7591, 0.0889], ["O", 0.5109, 0.4428, 0.1163], ["O", 0.7776, 0.9911, 0.2224], ["O", 0.4452, 0.8874, 0.5066], ["O", 0.4901, 0.5673, 0.3701], ["Nb", 0.0188, 0.2065, 0.5023], ["O", 0.3535, 0.2477, 0.8779], ["O", 0.8119, 0.1918, 0.1699], ["Si", 0.951, 0.199, 0.7501], ["Nb", 0.3974, 0.3635, 0.7693], ["O", 0.9105, 0.7724, 0.4691], ["O", 0.2579, 0.8225, 0.2921], ["O", 0.4513, 0.4406, 0.9026], ["Nb", 0.108, 0.1991, 0.1258], ["Nb", 0.2768, 0.1278, 0.9581], ["O", 0.96, 0.0692, 0.7991], ["Si", 0.3454, 0.8486, 0.5737], ["O", 0.407, 0.5176, 0.716], ["O", 0.9023, 0.4562, 0.6703], ["Si", 0.297, 0.3586, 0.2157], ["O", 0.6411, 0.2579, 0.9009], ["O", 0.2148, 0.081, 0.0971], ["O", 0.1877, 0.2817, 0.231], ["O", 0.8967, 0.9269, 0.6491], ["Si", 0.6591, 0.1064, 0.4403], ["Si", 0.801, 0.443, 0.5894], ["O", 0.7049, 0.495, 0.8482], ["O", 0.4043, 0.0501, 0.0018], ["O", 0.7007, 0.5252, 0.3578], ["O", 0.0695, 0.2624, 0.7528], ["O", 0.75, 0.568, 0.5764], ["O", 0.0963, 0.0886, 0.516], ["Si", 0.9529, 0.7099, 0.8593], ["O", 0.1081, 0.4843, 0.7059], ["Si", 0.5244, 0.7381, 0.9274], ["Si", 0.9733, 0.9412, 0.7543], ["O", 0.0162, 0.5942, 0.5415], ["O", 0.0929, 0.7125, 0.3765], ["O", 0.6446, 0.6905, 0.9424], ["O", 0.5706, 0.4203, 0.5091], ["O", 0.2699, 0.5713, 0.9355], ["Si", 0.139, 0.3532, 0.6768], ["O", 0.5578, 0.6447, 0.6246], ["Nb", 0.2014, 0.7033, 0.9533], ["Nb", 0.7526, 0.3459, 0.8958], ["O", 0.0969, 0.916, 0.7231], ["Si", 0.4772, 0.9514, 0.0559], ["O", 0.0098, 0.0785, 0.1821], ["Si", 0.216, 0.754, 0.4019], ["O", 0.3987, 0.2736, 0.2034], ["O", 0.0521, 0.6841, 0.9408], ["O", 0.5076, 0.3012, 0.6845], ["O", 0.5781, 0.0682, 0.3413], ["Si", 0.5214, 0.3269, 0.1929], ["O", 0.2663, 0.3377, 0.6983], ["O", 0.9357, 0.8465, 0.846], ["Si", 0.5814, 0.4724, 0.387], ["O", 0.7269, 0.6962, 0.7465], ["O", 0.1572, 0.2389, 0.9848], ["O", 0.1092, 0.3315, 0.551], ["O", 0.7145, 0.006, 0.5096], ["O", 0.8008, 0.3718, 0.0387], ["O", 0.3679, 0.651, 0.2155], ["O", 0.6047, 0.2357, 0.1498], ["Nb", 0.8268, 0.8959, 0.5205], ["O", 0.5178, 0.8713, 0.9571], ["O", 0.8481, 0.6476, 0.9132], ["Si", 0.8242, 0.4794, 0.3546], ["O", 0.8419, 0.4053, 0.2472], ["O", 0.3544, 0.722, 0.6404], ["O", 0.4493, 0.6663, 0.0159], ["Si", 0.5993, 0.314, 0.5879], ["O", 0.2908, 0.4327, 0.1026], ["O", 0.7521, 0.1614, 0.3577], ["Si", 0.6842, 0.6746, 0.6247], ["O", 0.2233, 0.0324, 0.8512]]}, "run_times": ["r²SCAN and HSE06 on the channel's crystal in our DFT code (8 atoms): 8 s on 16 vCPUs (Intel Xeon).", "melt, quench and vibrations of the glass with PET-MAD, 6 runs (107 atoms): 1,964 to 2,079 s each on 4 vCPUs (AMD EPYC).", "r²SCAN relaxation of the glass in our DFT code, 6 runs (107 atoms): 195 to 845 s each on 16 vCPUs (AMD EPYC).", "levels of the glass in our DFT code, once with HSE06 and twice with dielectric-dependent PBE0, 6 runs (107 atoms): 280 to 565 s each on 16 vCPUs (AMD EPYC, Intel Xeon).", "melt and quench of the insulator on the channel with PET-MAD, 10 runs (284 atoms): 806 to 1,575 s each on 16 vCPUs (AMD EPYC, Intel Xeon).", "r²SCAN relaxation of the stack in our DFT code, 10 runs (380 atoms): 199 to 353 s each on 16 vCPUs (AMD EPYC, Intel Xeon)."]}